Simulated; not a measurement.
{"formula": "CaAlPO", "space_group": "Pmc2_1", "property": "piezoelectric response", "method": {"name": "r²SCAN, from the Berry phases and stresses of strained cells, the Born charges and the vibrations at Γ, at 0 K", "program": "dft", "known_error": "In our tests of r²SCAN on three crystals like wurtzite, d₃₃ was 2 to 20% from the measured one, and a soft crystal's coefficients, or those whose electrons' and atoms' parts largely cancel, can be much further off."}, "notes": ["The coefficients are the independent ones of one domain, in Voigt's notation, with x along a and y in the plane of a and b. e is for a held strain, and d for a free crystal. Both change sign in the inverted crystal.", "The remaining notes are on the crystal's structure and ground state.", "The gap in r²SCAN is typically 20 to 30% too narrow, by our tests."], "structure": {"cell": {"a": 3.979, "b": 6.786, "c": 5.634}, "sites": [["Ca", "2a", 0, 0.2122, 0], ["Al", "2b", 0.5, 0.3822, 0.4027], ["P", "2a", 0, 0.2164, 0.5012], ["O", "2b", 0.5, 0.3919, 0.0744]], "relaxed_in": "r²SCAN", "starting_structure": "a calculated one from the Open Quantum Materials Database"}, "values": {"largest_longitudinal_e_C_per_m2": null, "largest_longitudinal_d_pC_per_N": null, "largest_shear_d_pC_per_N": null, "size_of_hydrostatic_d_pC_per_N": null, "largest_longitudinal_g_mV_m_per_N": null, "largest_thickness_coupling_k2_percent": null, "largest_shear_thickness_coupling_k2_percent": null, "largest_clamped_film_e31f_C_per_m2": null, "largest_harvesting_figure_GPa": null, "e_C_per_m2": null, "d_pC_per_N": null}, "ground_state": {"method": "r²SCAN", "program": "dft", "energy_above_hull_meV_per_atom": 69, "magnetic_order": "none"}, "notes_on_the_results": {"notes": ["No reliable coefficients were found. With the atoms free, the lowest eigenvalue of the elastic constants, which counts a shear's constant twice, is −28.0 GPa, and still −23.3 GPa with the vibrations and strains stiffened by their likely error, so in this method the structure is mechanically unstable. The lowest eigenvalue belongs to the strain ε₆, with x along a and y in the plane of a and b. What the strained cells gave in r²SCAN follows. Those numbers are for a cell that is held in this shape, and don't count as results. Elastic constants, with the atoms free and no field: C₁₁ = 134, C₁₂ = 70.6, C₁₃ = 20.5, C₂₂ = 98.9, C₂₃ = 40.1, C₃₃ = 205, C₄₄ = 42.1, C₅₅ = 27.6 and C₆₆ = −14.0 GPa. Piezoelectric stress coefficients, with x along a and y in the plane of a and b: e₁₅ = 0.36, e₂₄ = 0.23, e₃₁ = 0.01, e₃₂ = 0.18 and e₃₃ = 0.01 C/m²."]}, "run_times": {"this_property": ["r²SCAN DFPT Γ-point phonons, permittivity and Born charges with their ground state (8 atoms, 90 k-points, 420-point k-mesh for the density and further k-points of its own for the field's response): 27 s on 16 vCPUs (Intel Xeon).", "r²SCAN single point with Berry-phase polarisation, 7 runs (8 atoms, 140 k-points): 11 to 13 s each on 4 vCPUs (Intel Xeon), summing to 85 s.", "Together these used 13 vCPU-minutes."]}}